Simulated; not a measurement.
{"formula": "FePtAu2", "space_group": "P4mm", "property": "Bader charges", "method": {"name": "r²SCAN, with Bader's analysis of the density", "program": "our DFT code", "known_error": "In our tests on over 100 crystals, our DFT code's and VASP's mean charges of an element differed by 0.01 e in the median, and by about 0.3 e at most, in perchlorates, where our DFT code's match a calculation with all the electrons."}, "notes": ["Sites are numbered by element in the order of the structure's list, and are given only where an element's atoms differ by 0.05 e or more.", "A Bader charge is not an oxidation state: in a salt it's usually smaller, and in an alloy it also counts how the atoms share the space.", "Our own script averages the atoms' charges, and gives any maximum of the density on a bond between two like atoms of a non-metal or metalloid to those atoms.", "Electrons between the atoms, as in an electride, count as an atom's unless the density has a maximum there.", "The values leave out spin–orbit coupling.", "The remaining notes are on the crystal's structure and ground state.", "r²SCAN puts the magnetic metals Cr, Fe and Co too low in energy beside many of their compounds, so one that has been made can seem unstable, most of all where that element is among its competing phases.", "r²SCAN can give a metal moments that are too large, or that the real one lacks, and can choose the wrong order."], "structure": {"cell": {"a": 2.817, "c": 7.94}, "sites": [["Fe", "1a", 0, 0, 0], ["Pt", "1b", 0.5, 0.5, 0.2145], ["Au", "1a", 0, 0, 0.4826], ["Au", "1b", 0.5, 0.5, 0.7606]], "relaxed_in": "r²SCAN", "starting_structure": "a calculated one from the Alexandria database"}, "values": {"mean_charges_e": {"Fe": 0.83, "Pt": -0.46, "Au": -0.18}, "charges_of_unlike_sites_e": {"Au1": -0.04, "Au2": -0.33}, "mean_basin_volumes_Å3": {"Fe": 10.2, "Pt": 17.5, "Au": 17.7}}, "ground_state": {"method": "r²SCAN", "program": "our DFT code", "energy_above_hull_meV_per_atom": 87, "magnetic_order": "ferromagnetic"}, "run_times": {"this_property": ["Our DFT code, r²SCAN single point with Bader charges (4 atoms, 4,624 k-points, spin-polarised): 57 s on 16 vCPUs (Intel Xeon)."]}}